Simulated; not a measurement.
{"formula": "CuCrS2", "space_group": "R3m", "property": "phonon spectrum", "method": {"name": "harmonic phonons by finite displacements in r²SCAN", "program": "The DFT code for the forces and phonopy 4.13 for the interpolation, with our own scripts for the force constants and sums", "known_error": "In our tests of r²SCAN on magnetic insulators, mostly with a U, the highest optical frequency at Γ, without any longitudinal shift, was typically 1% from the measured one and at worst 35% (17 crystals), and the entropy, which lacks the spins' part, up to 22% too low (4)."}, "notes": ["The force constants are from frozen waves at 8 distinct wavevectors, on a superlattice that is at least 14 Å across.", "The LO–TO splitting is from Born charges and ε∞ found by perturbation theory with PBEsol+U, on the crystal as relaxed in PBEsol+U, with a U of 2.8 eV on Cr, so the longitudinal modes and the highest frequency are less sure than the rest.", "The sums over the modes are given whether or not the crystal survives to each temperature, and leave out anharmonicity, thermal expansion and the spins' part.", "An instability between the calculated wavevectors could be missed, as could a weak one to a uniform strain.", "The Debye temperature is that of a Debye spectrum with the same mean frequency, and can lie far from the usual one, which rests on the sound waves.", "The dispersion's lines are in the reciprocal axes of the conventional cell, and run from Γ up to the wave that doubles the primitive cell. A point with * is interpolated, which is least sure for the lowest branches, and can make a real mode imaginary. At ζ = 0 the longitudinal modes have their shift for that direction.", "Wavevectors q are in the reciprocal axes of the conventional cell.", "The remaining notes are on the crystal's structure and ground state.", "r²SCAN can choose the wrong magnetic order, or give one to a crystal that really has none."], "caution": "The crystal's structure or ground state is in some doubt; see the notes after the results.", "structure": {"cell": {"a": 3.512, "c": 18.345}, "sites": [["Cu", "3a", 0, 0, 0], ["Cr", "3a", 0, 0, 0.1466], ["S", "3a", 0, 0, 0.4007], ["S", "3a", 0, 0, 0.8807]], "relaxed_in": "r²SCAN", "starting_structure": "a measured one from the Crystallography Open Database"}, "values": {"has_imaginary_modes": false, "highest_frequency_cm-1": 413, "optical_frequencies_at_gamma_cm-1": [82, 82, 230, 247, 247, 296, 315, 315, 409], "frequencies_at_zone_boundary_cm-1": {"q = (0, 0, 3/2)": [54, 54, 78, 78, 161, 177, 244, 244, 299, 318, 318, 413], "q = (1/2, 0, 1/2)": [68, 84, 131, 161, 206, 224, 258, 260, 298, 312, 339, 385], "q = (0, 1/2, 1)": [69, 81, 143, 160, 183, 227, 253, 271, 305, 314, 336, 388]}, "dispersion_cm-1": {"(ζ, 0, 0)": {"ζ = 0": [0, 0, 0, 82, 82, 230, 247, 256, 296, 315, 334, 409], "ζ = 3/8*": [66, 81, 120, 148, 201, 232, 240, 258, 302, 317, 339, 389], "ζ = 3/4": [65, 71, 119, 122, 169, 201, 252, 267, 299, 309, 331, 396], "ζ = 9/8*": [55, 62, 90, 99, 132, 200, 247, 263, 289, 313, 329, 407], "ζ = 3/2": [69, 81, 143, 160, 183, 227, 253, 271, 305, 314, 336, 388]}, "(ζ, ζ, 0)": {"ζ = 0": [0, 0, 0, 82, 82, 230, 247, 256, 296, 315, 334, 409], "ζ = 1/6*": [65, 79, 96, 137, 180, 213, 250, 269, 305, 310, 337, 392], "ζ = 1/4": [69, 85, 128, 184, 194, 224, 236, 287, 308, 315, 326, 383], "ζ = 1/3*": [68, 87, 137, 186, 210, 219, 236, 297, 301, 317, 325, 380], "ζ = 1/2": [69, 81, 143, 160, 183, 227, 253, 271, 305, 314, 336, 388]}, "(0, 0, ζ)": {"ζ = 0": [0, 0, 0, 82, 82, 232, 247, 247, 304, 315, 315, 409], "ζ = 3/8*": [20, 20, 47, 82, 82, 228, 247, 247, 303, 316, 316, 410], "ζ = 3/4*": [37, 37, 81, 81, 92, 217, 246, 246, 301, 316, 316, 411], "ζ = 9/8*": [49, 49, 79, 79, 133, 198, 244, 244, 300, 317, 317, 412], "ζ = 3/2": [54, 54, 78, 78, 161, 177, 244, 244, 299, 318, 318, 413]}}, "density_of_states": {"bin_width_cm-1": 25, "percent_of_modes": [0, 1, 11, 8, 4, 7, 5, 7, 6, 7, 10, 4, 15, 8, 0, 7, 1]}, "mean_frequency_cm-1": 222, "mean_frequency_by_element_cm-1": {"Cu": 113, "Cr": 227, "S": 273}, "debye_temperature_of_the_mean_frequency_K": 425, "widest_gap_cm-1": 37, "branch_groups": [{"branches": 11, "range_cm-1": [0, 343], "kinetic_energy_percent": {"S": 47, "Cu": 27, "Cr": 26}}, {"branches": 1, "range_cm-1": [380, 413], "kinetic_energy_percent": {"S": 81, "Cr": 12}}], "zero_point_energy_meV_per_atom": 41.2, "vibrational_free_energy_meV_per_atom": {"50 K": 41, "100 K": 38, "200 K": 23, "298 K": -1, "600 K": -118, "1000 K": -331}, "vibrational_entropy_J_per_K_mol_atoms": {"50 K": 2.6, "100 K": 8.4, "200 K": 19.7, "298 K": 28.1, "600 K": 44.6, "1000 K": 57.1}, "isochoric_heat_capacity_J_per_K_mol_atoms": {"50 K": 5.1, "100 K": 12.2, "200 K": 19.8, "298 K": 22.3, "600 K": 24.3, "1000 K": 24.7}, "isochoric_specific_heat_at_298_K_J_per_g_K": 0.498, "mean_on_site_force_constant_N_per_m": {"Cu": 68, "Cr": 178, "S": 153}, "rms_displacement_along_one_axis_at_298_K_Å": {"Cu": 0.129, "Cr": 0.074, "S": 0.078}, "rms_displacement_along_one_axis_at_0_K_Å": {"Cu": 0.055, "Cr": 0.041, "S": 0.047}, "rms_displacement_by_axis_at_298_K_Å": {"Cu": {"c": 0.079, "perpendicular to c": 0.148}, "Cr": {"c": 0.073, "perpendicular to c": 0.074}, "S": {"c": 0.078, "perpendicular to c": 0.078}}}, "measured": ["Measured: Debye temperature 261 K (polycrystal, from elastic constants, from pulse-echo speeds of sound at room temperature)."], "ground_state": {"method": "r²SCAN", "program": "dft", "energy_above_hull_meV_per_atom": 10, "magnetic_order": "antiferromagnetic"}, "notes_on_the_results": {"notes": ["The optical frequencies at Γ are without the shift of the longitudinal modes, which takes none above the highest.", "The zone's boundary is listed only where a wave doubles the cell. The softest mode there has 54% of its kinetic energy on Cu, 25% on S and 21% on Cr, and moves the atoms mostly perpendicular to c. Cu moves furthest.", "The forces are those of its calculated antiferromagnetic order at 0 K.", "The remaining notes are on the crystal's structure and ground state.", "Learned potentials relaxed some other structures of this formula and put them higher, and DFT didn't calculate them, so one may still be lower.", "Without a U, the gap in r²SCAN of a compound with moments on an open d shell can be several times too narrow."]}, "run_times": {"this_property": ["r²SCAN single point (8 atoms, 432 k-points, spin-polarised): 22 s on 4 vCPUs (AMD EPYC).", "r²SCAN single point, 56 runs (spin-polarised): from 13 s (8 atoms, 432 k-points) to 89 s (32 atoms, 108 k-points) on 16 vCPUs (AMD EPYC), summing to 47 min.", "PBEsol+U single point, 14 runs (8 atoms, spin-polarised): from 7 s (49 k-points, light settings) to 15 s (392 k-points) on 4 vCPUs, summing to 2.6 min.", "PBEsol+U search for the lowest filling of the orbitals, 2 runs (8 atoms, 16 k-points, spin-polarised, light settings): 3 to 5 s each on 4 vCPUs.", "PBEsol+U relaxation (8 atoms, 128 k-points, spin-polarised, 6 steps): 19 s on 4 vCPUs (Intel Xeon).", "PBEsol+U single point with band energies, 3 runs (8 atoms, 289 k-points, spin-polarised): from 14 s (bands at 11 k-points) to 29 s (bands at 112 k-points) on 4 vCPUs (Intel Xeon), summing to 59 s.", "PBEsol+U DFPT permittivity and Born charges with their ground state (8 atoms, 196 k-points, 448-point k-mesh for the field's response in a reduced basis, 2,160-point k-mesh for the sum of the electric susceptibility, spin-polarised): 4.8 min on 16 vCPUs (AMD EPYC).", "phonopy, phonon spectrum and thermal properties from given force constants (4 atoms): 2 s on 4 vCPUs (AMD EPYC).", "phonopy, phonon density of states from given force constants (4 atoms): 2 s on 4 vCPUs (AMD EPYC).", "phonopy, phonon dispersion from given force constants (4 atoms): 2 s on 4 vCPUs (AMD EPYC).", "Together these used 14 vCPU-hours."]}}